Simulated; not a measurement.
{"formula": "Ni5Pt6Zn", "space_group": "Immm", "property": "magnetocrystalline anisotropy and orbital moments", "method": {"name": "r²SCAN with spin–orbit coupling, in the projected form, by second variation, summed by tetrahedra, without the spins' canting", "program": "dft", "known_error": "On 20 ferromagnetic metals in our tests, given their measured structures and orders, it had the measured easy direction for 16 and the anisotropy constant within a factor of two for 10, but another order can reverse its sign. r²SCAN has no unique form for spins that can tilt. On 60 random magnets with small cells, in the DFT code but with smearing, older PAW data and coarser k-meshes, the spin–orbit part in its multicollinear form, which we trust less, differed from the projected form's by a median of 21%, and had the other sign for 6."}, "notes": ["The anisotropy field is 2K/M, the magnetic hardness is √(K/μ₀M²), and the bound on the energy product is for a coercivity as large as that field.", "The anisotropy is for 0 K, and includes the dipolar energy. We haven't tested the orbital moments against measurements.", "An element's sites are numbered as they come in the structure.", "The remaining notes are on the crystal's structure and ground state.", "r²SCAN can give a metal moments that are too large, or that the real one lacks, and can choose the wrong order."], "caution": "Some of these results are doubtful; see the notes after them.", "values": {"anisotropy_constant_MJ_per_m3": 1.49, "anisotropy_energy_meV_per_magnetic_atom": 0.3, "easy_axis": "a", "hard_axis": "c", "direction_is_clear_of_the_k_point_error": true, "anisotropy_field_T": 8.0, "magnetic_hardness_parameter": 2.93, "bound_on_the_energy_product_kJ_per_m3": 44, "spin_magnetisation_T": 0.47, "orbital_moments_μB": {"spins along a": {"Ni1": 0.02, "Ni2": 0.016, "Ni3": 0.02, "Pt1": 0.091, "Pt2": 0.096}, "spins along b": {"Ni1": 0.069, "Ni2": 0.066, "Ni3": 0.046, "Pt1": 0.07, "Pt2": 0.073}}}, "structure": {"cell": {"a": 3.862, "b": 7.142, "c": 11.575}, "sites": [["Ni", "2a", 0, 0, 0], ["Ni", "4i", 0, 0, 0.3331], ["Ni", "4j", 0.5, 0, 0.1687], ["Pt", "4h", 0, 0.2563, 0.5], ["Pt", "8l", 0, 0.2473, 0.1676], ["Zn", "2d", 0.5, 0, 0.5]], "relaxed_in": "r²SCAN", "starting_structure": "a calculated one from the Alexandria database"}, "ground_state": {"method": "r²SCAN", "program": "dft", "energy_above_hull_meV_per_atom": 8, "magnetic_order": "ferromagnetic"}, "notes_on_the_results": {"notes": ["Spin–orbit coupling is added to the collinear state by second variation. In r²SCAN the spin moments within atomic spheres are Ni1 1.07, Ni2 0.99, Ni3 0.93, Pt1 0.31, Pt2 0.33 μB. The magnetic atoms are taken to be those of Ni1, Ni2 and Ni3.", "The easiest direction is a. Spins along b cost 0.298 meV per magnetic atom more, and along c, the hardest, 0.338. The barrier between the first two is K = 1.49 MJ/m³, to within about 0.11 from the k-points and how they are summed.", "In meV per magnetic atom, the energy along b less that along a is made of +0.337 from spin–orbit coupling in second variation with smearing, −0.041 from removing the smearing and +0.001 from the dipolar fields between the atoms (without a sample's shape). Half the change in each element's spin–orbit energy is Ni −0.631, Pt +0.962, Zn −0.004. That splits what two elements cause together equally between them, and would add up to the first part if second order were exact.", "Orbital moments are means over a site's atoms, projected on orthogonalised (Löwdin) atomic orbitals, in second variation, and positive where parallel to the atom's spin.", "The elements' parts nearly cancel, so second variation may be far off a self-consistent result.", "The dipolar part is summed over the spin density of the run without spin–orbit coupling. It leaves out each atom's field on itself, taking an atom to be all the points that lie nearest to it.", "In its projected form, r²SCAN sees the spin density only along the direction that is being tested, so a tilt of the spins away from that direction has no exchange field. Symmetry lets the spins cant when they lie along some of these directions. The projected form leaves out the energy of that canting, which can exceed the whole anisotropy, and reverse its sign.", "The finest k-mesh has 9,720 points. The directions' energies are summed on it by tetrahedra, which have no smearing but converge more slowly with the k-mesh. The density, the spin and orbital moments and the elements' shares have a Gaussian smearing of 0.1 eV. The PAW data and the cutoff, of 627 eV, are the defaults of the DFT code."]}, "run_times": {"this_property": ["r²SCAN single point (12 atoms, 360 k-points, spin-polarised): 88 s on 8 vCPUs (Intel Xeon).", "NumPy and SciPy, dipolar sum over the spin density: 11 s on 8 vCPUs (Intel Xeon).", "r²SCAN single point with force-theorem magnetic anisotropy, continued from the converged state, 2 runs (12 atoms, 360 k-points, spin-polarised): 14 min (2,880-point k-mesh for the non-self-consistent bands) and 32 min (9,720-point k-mesh for the non-self-consistent bands) on 8 vCPUs (Intel Xeon).", "Together these used 6.4 vCPU-hours."]}}